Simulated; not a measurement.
{"series": "Core levels after adsorption of SiI4 on the metals, nitrides and oxides that meet in selective deposition", "what_changes": "the surface", "about": "These values are gathered from the members' own records, and the series may have further members that aren't given here. A pair of members is compared in the methods that have both. The methods disagree on it if two put it in opposite orders, each by more than any stated margin, and it's otherwise too close to tell if one is within that margin. Signs are counted likewise. A percentage is null where the mean size is within the margin. Agreement between methods doesn't show that they're right.", "quantities": [{"quantity": "Si 2p3/2 binding energy from the Fermi level, in eV", "methods_and_checks": ["Plane-wave PAW DFT in VASP 6.6.1, as the difference of total energies with and without a core hole, corrected on a surface for the hole's periodic images. Each functional takes the same structure, which r²SCAN+rVV10 in our DFT code relaxed, mostly from a learned potential's proposal. Each element's binding energies are tied to one measured line, so the functionals' agreement on their size shows little, and it's their changes between members that test them. The runs have a frozen core, and on our test molecules r²SCAN's 2p shifts of Al, Si, P and S were on average 6 to 7% larger than all-electron PySCF's, by up to 0.6 eV, and some metals' were off by as large a share or more. A small shift whose initial- and final-state parts nearly cancel can be off by a larger one. A member with unlike atoms of an element gives the sort that its note names. Unless the quantity names an element, that atom can be of another element from one member to the next, as the one that binds comes first. Outside metals each face has its own zero, its vacuum level, so a change of binding energy between faces includes that of their potentials, and spectra wouldn't show it as it stands. Members can differ in their site and coverage, and their own records have the known errors."], "members": [{"member": "Ru(0001), with a quarter layer of O in hcp hollows (2×2)", "note": "2p3/2 of Si in SiI4, bonded to 4 I, and to O of the surface; its sort is unchecked against measurements", "r²SCAN": 101.32, "RPBE": 101.22, "PBEsol": 101.3}, {"member": "bare TiN(100)", "note": "2p3/2 of Si in SiI4, bonded to Ti of the surface; its own record has a doubt; its sort is unchecked against measurements", "r²SCAN": 99.37, "RPBE": 99.5, "PBEsol": 99.69}], "agreement": {"margin": 0.1, "all methods": {"on_each_member's_sign": {"agree": 2, "disagree": 0}, "on_each_pair's_order": {"agree": 1, "disagree": 0}}, "RPBE against r²SCAN": {"on_each_member's_sign": {"agree": 2, "disagree": 0}, "on_each_pair's_order": {"agree": 1, "disagree": 0}, "mean_difference": 0.015, "mean_absolute_difference_as_percent_of_the_mean_size": 0.1, "mean_absolute_difference_in_changes_between_members_as_percent_of_their_mean_size": 11.8}, "PBEsol against r²SCAN": {"on_each_member's_sign": {"agree": 2, "disagree": 0}, "on_each_pair's_order": {"agree": 1, "disagree": 0}, "mean_difference": 0.15, "mean_absolute_difference_as_percent_of_the_mean_size": 0.2, "mean_absolute_difference_in_changes_between_members_as_percent_of_their_mean_size": 17.4}}}, {"quantity": "shift from free SiI4's Si bonded to 4 I, in eV", "methods_and_checks": ["Plane-wave PAW DFT in VASP 6.6.1, as the difference of total energies with and without a core hole, corrected on a surface for the hole's periodic images. Each functional takes the same structure, which r²SCAN+rVV10 in our DFT code relaxed, mostly from a learned potential's proposal. Each element's binding energies are tied to one measured line, so the functionals' agreement on their size shows little, and it's their changes between members that test them. The runs have a frozen core, and on our test molecules r²SCAN's 2p shifts of Al, Si, P and S were on average 6 to 7% larger than all-electron PySCF's, by up to 0.6 eV, and some metals' were off by as large a share or more. A small shift whose initial- and final-state parts nearly cancel can be off by a larger one. A member with unlike atoms of an element gives the sort that its note names. Unless the quantity names an element, that atom can be of another element from one member to the next, as the one that binds comes first. Outside metals each face has its own zero, its vacuum level, so a change of binding energy between faces includes that of their potentials, and spectra wouldn't show it as it stands. Members can differ in their site and coverage, and their own records have the known errors."], "members": [{"member": "Ru(0001), with a quarter layer of O in hcp hollows (2×2)", "note": "2p3/2 of Si in SiI4, bonded to 4 I, and to O of the surface; counted from free SiI4's Si bonded to 4 I; its sort is unchecked against measurements", "r²SCAN": -2.26, "RPBE": -2.27, "PBEsol": -2.11}, {"member": "bare TiN(100)", "note": "2p3/2 of Si in SiI4, bonded to Ti of the surface; counted from free SiI4's Si bonded to 4 I; its own record has a doubt; its sort is unchecked against measurements", "r²SCAN": -6.72, "RPBE": -6.38, "PBEsol": -6.11}, {"member": "hydroxylated monoclinic HfO₂(-111), with 2.3 terminal OH and 2.3 bridging OH per nm²", "note": "2p3/2 of Si in SiI4, bonded to 4 I, and to O of the surface; counted from free SiI4's Si bonded to 4 I; its sort is unchecked against measurements", "r²SCAN": -1.13, "HSE06": -1.07, "PBEsol": -1.19}, {"member": "amorphous SiO₂ with 4.1 OH per nm²", "note": "2p3/2 of Si in SiI4 (which has no bond to the surface), bonded to 4 I; counted from free SiI4's Si bonded to 4 I; its sort is unchecked against measurements", "r²SCAN": -0.7, "HSE06": -0.7, "PBEsol": -0.75}], "agreement": {"margin": 0.1, "all methods": {"on_each_member's_sign": {"agree": 4, "disagree": 0}, "on_each_pair's_order": {"agree": 6, "disagree": 0}}, "PBEsol against r²SCAN": {"on_each_member's_sign": {"agree": 4, "disagree": 0}, "on_each_pair's_order": {"agree": 6, "disagree": 0}, "mean_difference": 0.162, "mean_absolute_difference_as_percent_of_the_mean_size": 8.0, "mean_absolute_difference_in_changes_between_members_as_percent_of_their_mean_size": 11.5}, "RPBE against r²SCAN": {"on_each_member's_sign": {"agree": 2, "disagree": 0}, "on_each_pair's_order": {"agree": 1, "disagree": 0}, "mean_difference": 0.165, "mean_absolute_difference_as_percent_of_the_mean_size": 3.9, "mean_absolute_difference_in_changes_between_members_as_percent_of_their_mean_size": 7.8}, "HSE06 against r²SCAN": {"on_each_member's_sign": {"agree": 2, "disagree": 0}, "on_each_pair's_order": {"agree": 1, "disagree": 0}, "mean_difference": 0.03, "mean_absolute_difference_as_percent_of_the_mean_size": 3.3, "mean_absolute_difference_in_changes_between_members_as_percent_of_their_mean_size": 14.0}}}, {"quantity": "I 3d5/2 binding energy from the Fermi level, in eV", "methods_and_checks": ["Plane-wave PAW DFT in VASP 6.6.1, as the difference of total energies with and without a core hole, corrected on a surface for the hole's periodic images. Each functional takes the same structure, which r²SCAN+rVV10 in our DFT code relaxed, mostly from a learned potential's proposal. Each element's binding energies are tied to one measured line, so the functionals' agreement on their size shows little, and it's their changes between members that test them. The runs have a frozen core, and on our test molecules r²SCAN's 2p shifts of Al, Si, P and S were on average 6 to 7% larger than all-electron PySCF's, by up to 0.6 eV, and some metals' were off by as large a share or more. A small shift whose initial- and final-state parts nearly cancel can be off by a larger one. A member with unlike atoms of an element gives the sort that its note names. Unless the quantity names an element, that atom can be of another element from one member to the next, as the one that binds comes first. Outside metals each face has its own zero, its vacuum level, so a change of binding energy between faces includes that of their potentials, and spectra wouldn't show it as it stands. Members can differ in their site and coverage, and their own records have the known errors."], "members": [{"member": "Ru(0001), with a quarter layer of O in hcp hollows (2×2)", "note": "3d5/2 of I in SiI4, bonded to Si, and to Ru of the surface; its sort is unchecked against measurements", "r²SCAN": 619.7, "RPBE": 619.73, "PBEsol": 619.73}, {"member": "bare TiN(100)", "note": "3d5/2 of I in SiI4, bonded to Ti of the surface; its own record has a doubt; its sort is unchecked against measurements", "r²SCAN": 619.06, "RPBE": 619.13, "PBEsol": 619.14}], "agreement": {"margin": 0.1, "all methods": {"on_each_member's_sign": {"agree": 2, "disagree": 0}, "on_each_pair's_order": {"agree": 1, "disagree": 0}}, "RPBE against r²SCAN": {"on_each_member's_sign": {"agree": 2, "disagree": 0}, "on_each_pair's_order": {"agree": 1, "disagree": 0}, "mean_difference": 0.05, "mean_absolute_difference_as_percent_of_the_mean_size": 0.0, "mean_absolute_difference_in_changes_between_members_as_percent_of_their_mean_size": 6.3}, "PBEsol against r²SCAN": {"on_each_member's_sign": {"agree": 2, "disagree": 0}, "on_each_pair's_order": {"agree": 1, "disagree": 0}, "mean_difference": 0.055, "mean_absolute_difference_as_percent_of_the_mean_size": 0.0, "mean_absolute_difference_in_changes_between_members_as_percent_of_their_mean_size": 7.8}}}, {"quantity": "shift from free SiI4's I bonded to Si, in eV", "methods_and_checks": ["Plane-wave PAW DFT in VASP 6.6.1, as the difference of total energies with and without a core hole, corrected on a surface for the hole's periodic images. Each functional takes the same structure, which r²SCAN+rVV10 in our DFT code relaxed, mostly from a learned potential's proposal. Each element's binding energies are tied to one measured line, so the functionals' agreement on their size shows little, and it's their changes between members that test them. The runs have a frozen core, and on our test molecules r²SCAN's 2p shifts of Al, Si, P and S were on average 6 to 7% larger than all-electron PySCF's, by up to 0.6 eV, and some metals' were off by as large a share or more. A small shift whose initial- and final-state parts nearly cancel can be off by a larger one. A member with unlike atoms of an element gives the sort that its note names. Unless the quantity names an element, that atom can be of another element from one member to the next, as the one that binds comes first. Outside metals each face has its own zero, its vacuum level, so a change of binding energy between faces includes that of their potentials, and spectra wouldn't show it as it stands. Members can differ in their site and coverage, and their own records have the known errors."], "members": [{"member": "Ru(0001), with a quarter layer of O in hcp hollows (2×2)", "note": "3d5/2 of I in SiI4, bonded to Si, and to Ru of the surface; counted from free SiI4's I bonded to Si; its sort is unchecked against measurements", "r²SCAN": -1.61, "RPBE": -1.67, "PBEsol": -1.48}, {"member": "bare TiN(100)", "note": "3d5/2 of I in SiI4, bonded to Ti of the surface; counted from free SiI4's I bonded to Si; its own record has a doubt; its sort is unchecked against measurements", "r²SCAN": -4.75, "RPBE": -4.67, "PBEsol": -4.47}, {"member": "hydroxylated monoclinic HfO₂(-111), with 2.3 terminal OH and 2.3 bridging OH per nm²", "note": "3d5/2 of I in SiI4, bonded to Si, and to Hf of the surface; counted from free SiI4's I bonded to Si; its sort is unchecked against measurements", "r²SCAN": -1.82, "HSE06": -1.82, "PBEsol": -1.81}, {"member": "amorphous SiO₂ with 4.1 OH per nm²", "note": "3d5/2 of I in SiI4 (which has no bond to the surface), bonded to Si; counted from free SiI4's I bonded to Si; its sort is unchecked against measurements", "r²SCAN": -0.66, "HSE06": -0.67, "PBEsol": -0.7}], "agreement": {"margin": 0.1, "all methods": {"on_each_member's_sign": {"agree": 4, "disagree": 0}, "on_each_pair's_order": {"agree": 6, "disagree": 0}}, "PBEsol against r²SCAN": {"on_each_member's_sign": {"agree": 4, "disagree": 0}, "on_each_pair's_order": {"agree": 6, "disagree": 0}, "mean_difference": 0.095, "mean_absolute_difference_as_percent_of_the_mean_size": 5.2, "mean_absolute_difference_in_changes_between_members_as_percent_of_their_mean_size": 8.7}, "RPBE against r²SCAN": {"on_each_member's_sign": {"agree": 2, "disagree": 0}, "on_each_pair's_order": {"agree": 1, "disagree": 0}, "mean_difference": 0.01, "mean_absolute_difference_as_percent_of_the_mean_size": 2.2, "mean_absolute_difference_in_changes_between_members_as_percent_of_their_mean_size": 4.5}, "HSE06 against r²SCAN": {"on_each_member's_sign": {"agree": 2, "disagree": 0}, "on_each_pair's_order": {"agree": 1, "disagree": 0}, "mean_difference": -0.005, "mean_absolute_difference_as_percent_of_the_mean_size": 0.4, "mean_absolute_difference_in_changes_between_members_as_percent_of_their_mean_size": 0.9}}}, {"quantity": "shift from the substrate's own line, of a surface atom that the species has changed, in eV", "methods_and_checks": ["Plane-wave PAW DFT in VASP 6.6.1, as the difference of total energies with and without a core hole, corrected on a surface for the hole's periodic images. Each functional takes the same structure, which r²SCAN+rVV10 in our DFT code relaxed, mostly from a learned potential's proposal. Each element's binding energies are tied to one measured line, so the functionals' agreement on their size shows little, and it's their changes between members that test them. The runs have a frozen core, and on our test molecules r²SCAN's 2p shifts of Al, Si, P and S were on average 6 to 7% larger than all-electron PySCF's, by up to 0.6 eV, and some metals' were off by as large a share or more. A small shift whose initial- and final-state parts nearly cancel can be off by a larger one. A member with unlike atoms of an element gives the sort that its note names. Unless the quantity names an element, that atom can be of another element from one member to the next, as the one that binds comes first. Outside metals each face has its own zero, its vacuum level, so a change of binding energy between faces includes that of their potentials, and spectra wouldn't show it as it stands. Members can differ in their site and coverage, and their own records have the known errors."], "members": [{"member": "Ru(0001), with a quarter layer of O in hcp hollows (2×2)", "note": "3d5/2 of surface Ru bonded to 9 Ru, and to I of the species; its sort is unchecked against measurements", "r²SCAN": -0.37, "RPBE": -0.33, "PBEsol": -0.31}, {"member": "bare TiN(100)", "note": "2p3/2 of surface Ti bonded to 5 N, and to Si of the species; its own record has a doubt; its sort is unchecked against measurements", "r²SCAN": -0.07, "RPBE": -0.12, "PBEsol": -0.14}, {"member": "hydroxylated monoclinic HfO₂(-111), with 2.3 terminal OH and 2.3 bridging OH per nm²", "note": "4f7/2 of surface Hf bonded to 6 O, and to I of the species; its sort is unchecked against measurements", "r²SCAN": 0.01, "HSE06": 0.03, "PBEsol": 0.0}], "agreement": {"margin": 0.1, "all methods": {"on_each_member's_sign": {"agree": 1, "disagree": 0, "too_close_to_tell": 2}, "on_each_pair's_order": {"agree": 2, "disagree": 0, "too_close_to_tell": 1}}, "PBEsol against r²SCAN": {"on_each_member's_sign": {"agree": 1, "disagree": 0, "too_close_to_tell": 2}, "on_each_pair's_order": {"agree": 2, "disagree": 0, "too_close_to_tell": 1}, "mean_difference": -0.00667, "mean_absolute_difference_as_percent_of_the_mean_size": 31.1, "mean_absolute_difference_in_changes_between_members_as_percent_of_their_mean_size": 34.2}, "RPBE against r²SCAN": {"on_each_member's_sign": {"agree": 1, "disagree": 0, "too_close_to_tell": 1}, "on_each_pair's_order": {"agree": 1, "disagree": 0}, "mean_difference": -0.005, "mean_absolute_difference_as_percent_of_the_mean_size": 20.5, "mean_absolute_difference_in_changes_between_members_as_percent_of_their_mean_size": 30.0}}}, {"quantity": "Si 2p3/2 binding energy from the clean face's vacuum level, in eV", "methods_and_checks": ["Plane-wave PAW DFT in VASP 6.6.1, as the difference of total energies with and without a core hole, corrected on a surface for the hole's periodic images. Each functional takes the same structure, which r²SCAN+rVV10 in our DFT code relaxed, mostly from a learned potential's proposal. Each element's binding energies are tied to one measured line, so the functionals' agreement on their size shows little, and it's their changes between members that test them. The runs have a frozen core, and on our test molecules r²SCAN's 2p shifts of Al, Si, P and S were on average 6 to 7% larger than all-electron PySCF's, by up to 0.6 eV, and some metals' were off by as large a share or more. A small shift whose initial- and final-state parts nearly cancel can be off by a larger one. A member with unlike atoms of an element gives the sort that its note names. Unless the quantity names an element, that atom can be of another element from one member to the next, as the one that binds comes first. Outside metals each face has its own zero, its vacuum level, so a change of binding energy between faces includes that of their potentials, and spectra wouldn't show it as it stands. Members can differ in their site and coverage, and their own records have the known errors."], "members": [{"member": "hydroxylated monoclinic HfO₂(-111), with 2.3 terminal OH and 2.3 bridging OH per nm²", "note": "2p3/2 of Si in SiI4, bonded to 4 I, and to O of the surface; its sort is unchecked against measurements", "r²SCAN": 107.66, "HSE06": 107.83, "PBEsol": 107.52}, {"member": "amorphous SiO₂ with 4.1 OH per nm²", "note": "2p3/2 of Si in SiI4 (which has no bond to the surface), bonded to 4 I; its sort is unchecked against measurements", "r²SCAN": 108.09, "HSE06": 108.2, "PBEsol": 107.96}], "agreement": {"margin": 0.1, "all methods": {"on_each_member's_sign": {"agree": 2, "disagree": 0}, "on_each_pair's_order": {"agree": 1, "disagree": 0}}, "HSE06 against r²SCAN": {"on_each_member's_sign": {"agree": 2, "disagree": 0}, "on_each_pair's_order": {"agree": 1, "disagree": 0}, "mean_difference": 0.14, "mean_absolute_difference_as_percent_of_the_mean_size": 0.1, "mean_absolute_difference_in_changes_between_members_as_percent_of_their_mean_size": 14.0}, "PBEsol against r²SCAN": {"on_each_member's_sign": {"agree": 2, "disagree": 0}, "on_each_pair's_order": {"agree": 1, "disagree": 0}, "mean_difference": -0.135, "mean_absolute_difference_as_percent_of_the_mean_size": 0.1, "mean_absolute_difference_in_changes_between_members_as_percent_of_their_mean_size": 2.3}}}, {"quantity": "I 3d5/2 binding energy from the clean face's vacuum level, in eV", "methods_and_checks": ["Plane-wave PAW DFT in VASP 6.6.1, as the difference of total energies with and without a core hole, corrected on a surface for the hole's periodic images. Each functional takes the same structure, which r²SCAN+rVV10 in our DFT code relaxed, mostly from a learned potential's proposal. Each element's binding energies are tied to one measured line, so the functionals' agreement on their size shows little, and it's their changes between members that test them. The runs have a frozen core, and on our test molecules r²SCAN's 2p shifts of Al, Si, P and S were on average 6 to 7% larger than all-electron PySCF's, by up to 0.6 eV, and some metals' were off by as large a share or more. A small shift whose initial- and final-state parts nearly cancel can be off by a larger one. A member with unlike atoms of an element gives the sort that its note names. Unless the quantity names an element, that atom can be of another element from one member to the next, as the one that binds comes first. Outside metals each face has its own zero, its vacuum level, so a change of binding energy between faces includes that of their potentials, and spectra wouldn't show it as it stands. Members can differ in their site and coverage, and their own records have the known errors."], "members": [{"member": "hydroxylated monoclinic HfO₂(-111), with 2.3 terminal OH and 2.3 bridging OH per nm²", "note": "3d5/2 of I in SiI4, bonded to Si, and to Hf of the surface; its sort is unchecked against measurements", "r²SCAN": 624.69, "HSE06": 624.71, "PBEsol": 624.7}, {"member": "amorphous SiO₂ with 4.1 OH per nm²", "note": "3d5/2 of I in SiI4 (which has no bond to the surface), bonded to Si; its sort is unchecked against measurements", "r²SCAN": 625.85, "HSE06": 625.86, "PBEsol": 625.81}], "agreement": {"margin": 0.1, "all methods": {"on_each_member's_sign": {"agree": 2, "disagree": 0}, "on_each_pair's_order": {"agree": 1, "disagree": 0}}, "HSE06 against r²SCAN": {"on_each_member's_sign": {"agree": 2, "disagree": 0}, "on_each_pair's_order": {"agree": 1, "disagree": 0}, "mean_difference": 0.015, "mean_absolute_difference_as_percent_of_the_mean_size": 0.0, "mean_absolute_difference_in_changes_between_members_as_percent_of_their_mean_size": 0.9}, "PBEsol against r²SCAN": {"on_each_member's_sign": {"agree": 2, "disagree": 0}, "on_each_pair's_order": {"agree": 1, "disagree": 0}, "mean_difference": -0.015, "mean_absolute_difference_as_percent_of_the_mean_size": 0.0, "mean_absolute_difference_in_changes_between_members_as_percent_of_their_mean_size": 4.3}}}]}